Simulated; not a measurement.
{"formula": "NaTiSi2O6", "space_group": "P-1", "property": "electronic permittivity and Born charges", "method": {"name": "HSE06 perturbation theory, with the ions held, on the structure from r²SCAN+U (U = 1.4 eV on Ti), in its magnetic order", "program": "dft", "known_error": "In our tests of HSE06 on 15 magnetic insulators, beside four in which it gave no value or didn't finish, the electronic permittivity was typically 6% from the measured one, and no crystal's mean error was much over 10%, except in two compounds of Eu, whose values were 20 and 51% too high."}, "notes": ["The indices and the reflectance, at normal incidence, hold well below the gap and above the vibrations, and the polarisability is by Clausius and Mossotti's relation. A single permittivity is a mean over directions, and the single index and the reflectance follow from the mean electronic permittivity. The principal indices are listed lowest first, and the birefringence is their spread.", "Tensors have x along a and y in the plane of a and b, and a Born tensor is that of the atom at its site's listed position, with a row for each direction of the field. An element's sites are numbered in the structure's order.", "The structure's stability wasn't tested in HSE06.", "The remaining notes are on the crystal's structure and ground state.", "r²SCAN+U can choose the wrong magnetic order, or give one to a crystal that really has none.", "A U can give moments to a compound with one d electron that really has none, as it does the metal SrVO₃, and VO₂, whose ions really pair.", "With a U, an order of the d orbitals can distort a crystal far more than it really does."], "values": {"electronic_permittivity": 2.99, "refractive_index": 1.73, "principal_refractive_indices": [1.712, 1.725, 1.747], "birefringence": 0.034, "reflectance_below_the_gap": 0.071, "electronic_polarisability_Å3_per_formula_unit": 10.5, "electronic_permittivity_tensor": [[2.93, 0.01, 0.01], [0.01, 3.05, 0], [0.01, 0, 2.98]], "born_charges_e": [{"site": "Na", "mean": 1.12, "tensor": [[1.13, -0.01, -0.02], [0.02, 1.1, -0.03], [0.01, -0.02, 1.11]]}, {"site": "Ti", "mean": 3.6, "tensor": [[3.26, 0.29, 0.08], [0.34, 4.07, -0.02], [0.05, -0.06, 3.48]]}, {"site": "Si1", "mean": 3.51, "tensor": [[3.45, 0.08, -0.16], [-0.12, 4.13, -0.18], [-0.01, 0.06, 2.95]]}, {"site": "Si2", "mean": 3.45, "tensor": [[3.47, -0.21, 0.01], [-0.01, 2.95, 0.14], [-0.13, -0.08, 3.94]]}, {"site": "O1", "mean": -1.86, "tensor": [[-2.43, 0.56, -0.54], [0.52, -1.58, 0.12], [-0.53, 0.13, -1.58]]}, {"site": "O2", "mean": -1.99, "tensor": [[-1.89, -0.25, 0.37], [-0.18, -2.47, -0.38], [0.36, -0.35, -1.61]]}, {"site": "O3", "mean": -1.95, "tensor": [[-1.39, 0.01, -0.33], [-0.04, -1.34, 0.19], [-0.28, 0.26, -3.12]]}, {"site": "O4", "mean": -2.08, "tensor": [[-1.38, -0.33, 0.06], [-0.39, -3.57, 0.46], [0.05, 0.31, -1.3]]}, {"site": "O5", "mean": -1.95, "tensor": [[-1.84, 0.35, -0.06], [0.39, -1.69, -0.46], [-0.03, -0.37, -2.32]]}, {"site": "O6", "mean": -1.85, "tensor": [[-2.39, -0.48, 0.59], [-0.52, -1.61, 0.16], [0.52, 0.1, -1.55]]}]}, "structure": {"cell": {"a": 5.322, "b": 6.534, "c": 6.663, "alpha": 84.91, "beta": 77.48, "gamma": 77.77}, "sites": [["Na", "2i", 0.243, 0.1974, 0.2981], ["Ti", "2i", 0.255, 0.599, 0.9033], ["Si", "2i", 0.2419, 0.1219, 0.7941], ["Si", "2i", 0.2569, 0.7004, 0.3839], ["O", "2i", 0.0161, 0.1408, 0.657], ["O", "2i", 0.1505, 0.3048, 0.9605], ["O", "2i", 0.1909, 0.6086, 0.6141], ["O", "2i", 0.3022, 0.8866, 0.8898], ["O", "2i", 0.3546, 0.5355, 0.2002], ["O", "2i", 0.481, 0.8455, 0.3598]], "relaxed_in": "r²SCAN+U (U = 1.4 eV on Ti)", "starting_structure": "a measured one from the Crystallography Open Database"}, "ground_state": {"method": "r²SCAN+U", "program": "dft", "energy_above_hull_meV_per_atom": 0, "magnetic_order": "antiferromagnetic"}, "notes_on_the_results": {"notes": ["The remaining notes are on the crystal's structure and ground state.", "The crystal's relaxation began in space group C2/c with 20 atoms in the primitive cell, and didn't keep that symmetry."]}, "run_times": {"this_property": ["HSE06 single point (40 atoms, 18 k-points, spin-polarised): 15 min on 16 vCPUs (AMD EPYC).", "HSE06 DFPT permittivity and Born charges with their ground state (40 atoms, 18 k-points, further k-points of its own for the field's response, spin-polarised): 13 min on 32 vCPUs (AMD EPYC).", "Together these used 11 vCPU-hours."]}}